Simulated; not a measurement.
{"formula": "Ac2Mg6Si3", "space_group": "P-62m", "property": "orbital make-up of the electronic states", "method": {"name": "r²SCAN, with Löwdin's projections of the states", "program": "our DFT code", "known_error": "In our tests on 61 crystals, our DFT code and VASP agreed within 0.05 eV on a centre and 1 point on a share nine times in ten, but another choice of orbitals often changes a share by 10 to 60% of itself, and typically moves a centre by 0.1 eV, or by 0.3 for an early metal's d and 0.7 for a metal's p."}, "notes": ["Our DFT code projects the states on free atoms' orbitals, made orthogonal by Löwdin's method, and our own script averages over energy, so counts and shares are approximate.", "A shell's centre is the mean energy of the middle 80% of its filled states, over all its element's atoms, and its marks are the means around their 10% and 90% points. Its count includes its share of the bonds, so a formally empty shell has one too.", "Energies are from the Fermi level, and states are counted down to −12 eV, or −17 for Ac 6d and Si 3p. A shell may have gaps between its marks, so its centre is a mean and needn't be a level. Weight in a distant band can pull a mark far out, and the centre too.", "Densities of states are of both spins, and are converged to about 5%, except beside narrow peaks and in dips. Those at the Fermi level are averaged over about 0.1 eV, so beside a steep edge they take in its tail.", "The d shell of Ac is wide enough to take in part of the neighbours' states, so its weight in the filled states and at the Fermi level can be too high.", "The f shell of Ac is empty in the free atom, so its count is mixed in from other states, and its weight in the filled states and at the Fermi level depends much on the projection.", "The values leave out spin–orbit coupling."], "caution": "Some of these results are doubtful; see the notes after them.", "values": {"filled_shells": {"Ac 6d": {"electrons_per_atom": 2.6, "centre_eV": -2.45, "lower_mark_eV": -6.9, "upper_mark_eV": -0.6}, "Ac 5f": {"electrons_per_atom": 0.5, "centre_eV": -2.57, "lower_mark_eV": -6.9, "upper_mark_eV": -0.7}, "Si 3p": {"electrons_per_atom": 3.8, "centre_eV": -2.41, "lower_mark_eV": -4.3, "upper_mark_eV": -1.0}}, "states_at_the_fermi_level_per_eV_per_atom": 0.12, "mean_states_per_eV_per_atom_in_ranges_from_the_fermi_level": {"−1.5 to 0 eV": 0.36, "−0.3 to 0 eV": 0.073, "0 to 0.3 eV": 0.18, "0 to 1.5 eV": 0.39}, "shares_at_the_fermi_level_percent": {"Ac 6d": 33, "Si 3p": 13, "Ac 5f": 4, "the rest": 49}, "states_at_the_fermi_level_per_eV_per_atom_of_its_element": {"Ac 6d": 0.22, "Ac 5f": 0.026, "Si 3p": 0.06}}, "structure": {"cell": {"a": 8.345, "c": 4.421}, "sites": [["Ac", "2c", "1/3", "2/3", 0], ["Mg", "3f", 0.203, 0, 0], ["Mg", "3g", 0.7071, 0, 0.5], ["Si", "3g", 0.3831, 0, 0.5]], "relaxed_in": "r²SCAN", "starting_structure": "a calculated one from the Alexandria database"}, "ground_state": {"method": "r²SCAN", "program": "our DFT code", "energy_above_hull_meV_per_atom": 0, "magnetic_order": "none"}, "notes_on_the_results": {"notes": ["Within 1.5 eV of the Fermi level the density of states, per eV and atom and averaged over about 0.1 eV, is highest (0.71) at +1.20 eV. Within 1.5 eV of the Fermi level it is lowest (0.060) at −0.15 eV.", "The rest of the states lies in shells that aren't named, such as most elements' outer s, or in no orbital, as between the atoms. At the Fermi level it is so large that the named shells are a poor description. Most metals' empty p shells aren't projected on, so their neighbours' counts and shares take in part of that weight."]}, "run_times": {"this_property": ["Our DFT code, r²SCAN single point with density of states (11 atoms, 200 k-points, 1,215-point k-mesh for the density of states): 43 s on 16 vCPUs (Intel Xeon)."]}}